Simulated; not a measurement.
{"formula": "C19H17NS", "space_group": "P-1", "property": "orbital make-up of the electronic states", "method": {"name": "r²SCAN+rVV10, with Löwdin's projections of the states", "program": "our DFT code", "known_error": "In our tests on 61 crystals, our DFT code and VASP agreed within 0.05 eV on a centre and 1 point on a share nine times in ten, but another choice of orbitals often changes a share by 10 to 60% of itself, and typically moves a centre by 0.1 eV, or by 0.3 for an early metal's d and 0.7 for a metal's p."}, "notes": ["Our DFT code projects the states on free atoms' orbitals, made orthogonal by Löwdin's method, and our own script averages over energy, so counts and shares are approximate.", "A shell's centre is the mean energy of the middle 80% of its filled states, over all its element's atoms, and its marks are the means around their 10% and 90% points. Its count includes its share of the bonds, so a formally empty shell has one too.", "What a shell has below the lowest energy that is counted, as in the 2s bands of N, O and F, is left out, so its count can be short.", "Energies are from the valence-band top, and states are counted down to −12 eV. A shell may have gaps between its marks, so its centre is a mean and needn't be a level. Weight in a distant band can pull a mark far out, and the centre too.", "The shares of the highest filled and the lowest empty state are means over any states that are degenerate with them. Those within 0.3 eV can differ, since a flatter band nearby can outweigh that state.", "The rest of the states lies in shells that aren't named, such as most elements' outer s, or in no orbital, as between the atoms.", "The remaining notes are on the crystal's structure and ground state.", "In a crystal of molecules, the gap in r²SCAN+rVV10 was typically 35 to 45% narrower than by G₀W₀ in our tests."], "values": {"filled_shells": {"C 2p": {"electrons_per_atom": 2.9, "centre_eV": -4.3, "lower_mark_eV": -8.9, "upper_mark_eV": -0.7}, "H 1s": {"electrons_per_atom": 0.7, "centre_eV": -5.28, "lower_mark_eV": -9.4, "upper_mark_eV": -2.6}, "N 2p": {"electrons_per_atom": 3.6, "centre_eV": -3.06, "lower_mark_eV": -9.0, "upper_mark_eV": -0.3}, "S 3p": {"electrons_per_atom": 4.2, "centre_eV": -1.97, "lower_mark_eV": -5.9, "upper_mark_eV": 0.0}}, "shares_within_0.3_eV_of_the_valence_band_top_percent": {"C 2p": 50, "S 3p": 40, "N 2p": 6, "H 1s": 1, "the rest": 3}, "shares_within_0.3_eV_of_the_conduction_band_bottom_percent": {"C 2p": 72, "N 2p": 17, "H 1s": 2, "S 3p": 1, "the rest": 8}, "shares_of_the_highest_filled_state_percent": {"S 3p": 75, "C 2p": 21, "H 1s": 1, "N 2p": 1, "the rest": 2}, "shares_of_the_lowest_empty_state_percent": {"C 2p": 78, "N 2p": 11, "H 1s": 1, "S 3p": 1, "the rest": 9}}, "structure": {"cell": {"a": 7.111, "b": 10.383, "c": 10.834, "alpha": 110.22, "beta": 92.97, "gamma": 105.72}, "sites": [["C", "2i", 0.0204, 0.4908, 0.1639], ["C", "2i", 0.0372, 0.3697, 0.0635], ["C", "2i", 0.0919, 0.7661, 0.9579], ["C", "2i", 0.1211, 0.163, 0.7145], ["C", "2i", 0.1223, 0.5218, 0.7532], ["C", "2i", 0.144, 0.384, 0.6508], ["C", "2i", 0.2034, 0.0957, 0.7843], ["C", "2i", 0.2202, 0.3033, 0.7267], ["C", "2i", 0.2326, 0.267, 0.3124], ["C", "2i", 0.2326, 0.7798, 0.8753], ["C", "2i", 0.2466, 0.6588, 0.7726], ["C", "2i", 0.2589, 0.153, 0.2081], ["C", "2i", 0.2888, 0.4184, 0.5564], ["C", "2i", 0.3044, 0.2903, 0.4431], ["C", "2i", 0.3846, 0.1677, 0.8677], ["C", "2i", 0.3965, 0.1938, 0.4612], ["C", "2i", 0.4022, 0.3757, 0.8121], ["C", "2i", 0.414, 0.0823, 0.3503], ["C", "2i", 0.4837, 0.3087, 0.8818], ["H", "2i", 0.0216, 0.8939, 0.3491], ["H", "2i", 0.0625, 0.8198, 0.5404], ["H", "2i", 0.0851, 0.8599, 0.0399], ["H", "2i", 0.1166, 0.5971, 0.1772], ["H", "2i", 0.1483, 0.3811, -0.0002], ["H", "2i", 0.1243, -0.0139, 0.7736], ["H", "2i", 0.1591, 0.3381, 0.2921], ["H", "2i", 0.2067, 0.1357, 0.1057], ["H", "2i", 0.2431, 0.4904, 0.5163], ["H", "2i", 0.3352, 0.8845, 0.8906], ["H", "2i", 0.357, 0.6732, 0.7095], ["H", "2i", 0.3757, 0.6339, 0.0519], ["H", "2i", 0.4357, 0.4774, 0.6166], ["H", "2i", 0.4515, 0.115, 0.9198], ["H", "2i", 0.4578, 0.2064, 0.5598], ["H", "2i", 0.4807, 0.4861, 0.8251], ["H", "2i", 0.4866, 0.0067, 0.3624], ["N", "2i", 0.3482, 0.0612, 0.225], ["S", "2i", 0.107, 0.7126, 0.4465]], "relaxed_in": "r²SCAN+rVV10", "starting_structure": "a measured one from the Crystallography Open Database"}, "ground_state": {"method": "r²SCAN+rVV10", "program": "our DFT code", "energy_above_hull_meV_per_atom": 174, "magnetic_order": "none"}, "notes_on_the_results": {"notes": ["The remaining notes are on the crystal's structure and ground state.", "Its volume ends 6% smaller than in the measured structure from which it began. The calculation leaves out thermal and zero-point expansion."]}, "run_times": {"this_property": ["Our DFT code, r²SCAN+rVV10 single point with density of states (76 atoms, 36 k-points, 288-point k-mesh for the density of states): 5.1 min on 16 vCPUs (Intel Xeon)."]}}